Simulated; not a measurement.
{"material": "Gd₃Si₅ on InP(110)", "family": "semiconductors under one contact", "design": {"semiconductor": "InP", "face": "(110)", "contact": "Gd3Si5"}, "name": "Gd₃Si₅ on InP(110)", "semiconductor": "InP", "semiconductor_face": "(110)", "contact": "Gd3Si5", "contact_structure": "AlB₂ type with ordered vacancies", "contact_space_group": "P-62m", "spin": "none, so any magnetic order is left out", "terminating_element": null, "segregated_element": null, "method": "Periodic cells of alternating semiconductor and contact, each with two interfaces and its own orientation of the contact, which takes the strain. The learned potential PET-MAD chose each cell's endings and arrangement. Our DFT code then relaxed all but the semiconductor's middle in r²SCAN (PAW, 480 eV). A barrier joins r²SCAN's Fermi level to the bulk's HSE06 band edges through the electrostatic potential in that middle, with spin–orbit coupling in the valence edge. It and the interface energy are means of the cell's two interfaces. The interface energy is against the bulk semiconductor and the strained contact, whose strain energy is the learned potential's, at the chemical potentials given, which are in the middle of any range that is left free, and against the pure element for any added atoms. That with no reservoir has each cell at the potentials that favour it least, of those that the two crystals allow. A relaxation has settled once its forces are under 0.12 eV/Å and the next step promises under 0.03 eV, or once they are under 0.35 eV/Å and two steps have gained under 0.03 eV.", "check_against_measurements": {"summary": "The calculated electron barriers were compared with 84 published values, for cleanly laid metals and a few silicides on 16 semiconductors, and their difference between two semiconductors under one contact was 0.42 eV off (root mean square), or 0.38 eV without two partly finished cases. Diamond, SiC, GaN and ZnO were then set aside, as their barriers had been 0.6 to 1.2 eV off in separate checks of changing the contact, and on the other eleven it was 0.30 eV off, against 0.58 eV for predicting none, with barriers that were 0.16 eV too low on average, and nearly 0.4 eV on ZnS, ZnTe and CdTe. The difference between two contacts on one III–V crystal was worse than predicting none, and so was that between two nitrides or other such compounds on Si or Ge. On Ge, counting a later comparison, six of the seven contacts that were calculated under 0.35 eV measure 0.49 to 0.60. The ordered alloys, InAs, GaSb, AlSb, AlP, BP, BAs, BeTe, CdSe, the polar faces of CdS, compound contacts on any of these but Si and Ge, hole barriers, interface energies and the effect of changing the face are unchecked.", "properties": {"electron barrier": {"bar": "missed, with an error in a change of 0.42 eV, against a bar of 0.40 and 1.50 for predicting no change, once two partly finished cases are counted", "least_change_taken_as_resolved": "0.45 eV"}}, "failed": {"a barrier's change between two contacts on one III–V crystal": "an error in a change of 0.22 eV, against a bar of 0.40 and 0.17 for predicting no change", "a barrier's change between two nitrides or other such compounds on Si or Ge": "an error in a change of 0.36 eV, against a bar of 0.40 and 0.26 for predicting no change"}}, "known_limit": "Where our DFT code holds a lanthanide's 4f shell in the core, it uses pslibrary's PAW files with an added f projector. That projector was set by agreement with VASP, so a repeat in VASP isn't wholly independent.", "notes": ["the 4f electrons of Gd are held in the core, as for a trivalent atom", "every interface is clean and at 0 K; the search lets the outer 3 to 4 Å of each crystal mix, which for a reactive metal can take up most or all of the contact, as that may be only 11 Å thick", "the search is short and can miss the lowest arrangement, and the barriers have no image lowering or band bending", "the k-mesh is shifted to leave out the zone's centre, so states at a band's very edge aren't sampled; a negative barrier means that the Fermi level lies in the band, and its size is rough", "VASP supplied the band edges' small steps from the k-mesh to the true extrema, and the spin–orbit shift", "the learned potential was given Y in place of Gd"], "caution": "Some of these results are doubtful; see the notes after them.", "electron_barrier_eV": -0.09, "hole_barrier_eV": 1.42, "hse06_band_gap_eV": 1.34, "interface_energy_J_per_m2": -0.06, "interface_energy_with_no_reservoir_J_per_m2": 0.69, "values_are": "means over the cells", "cells_without_a_result": 0, "barrier_standard_error_eV": 0.14, "barrier_standard_error_is": "from the 0.14 eV by which such a contact's cells usually scatter", "chemical_potentials_against_the_elements_eV": {"In": -0.38, "P": -0.38, "Gd": -0.98, "Si": -0.59}, "cells": [{"contact_face": "(11-20)", "contact_strains_percent": [1.8, -0.2], "area_angstrom2": 98.6, "formula": "Gd34In52P52Si41", "electron_barrier_eV": -0.09, "hole_barrier_eV": 1.42, "interface_energy_J_per_m2": -0.06, "k_mesh": [4, 2, 1], "largest_force_eV_per_angstrom": 0.043, "relaxation_settled": true, "thickest_mixed_layer_angstrom": 0.1, "contact_atoms": 75, "contact_atoms_over_3.6_angstrom_from_the_semiconductors": 53, "structure_from_the_learned_potential": {"lattice_angstrom": [[8.349, 0.0, 0.0], [0.0, 11.807, 0.0], [-0.019, 3.929, 43.466]], "species": ["Si", "Si", "Si", "Si", "Si", "Si", "Si", "Si", "Si", "Gd", "Gd", "Gd", "Gd", "Gd", "Gd", "In", "Gd", "Gd", "In", "In", "In", "P", "P", "P", "P", "P", "P", "P", "In", "In", "P", "In", "In", "In", "P", "P", "In", "In", "In", "P", "P", "In", "In", "In", "In", "P", "P", "P", "P", "In", "In", "In", "In", "P", "P", "P", "P", "In", "In", "In", "In", "P", "P", "P", "P", "In", "In", "In", "In", "P", "P", "P", "P", "In", "In", "In", "In", "P", "P", "P", "P", "In", "In", "In", "In", "P", "P", "P", "P", "In", "In", "In", "In", "P", "P", "P", "P", "P", "P", "In", "In", "In", "P", "P", "In", "In", "In", "P", "In", "In", "P", "P", "P", "P", "P", "P", "P", "In", "In", "In", "Gd", "Gd", "In", "Gd", "Gd", "Gd", "Gd", "Gd", "Gd", "Si", "Si", "Si", "Si", "Si", "Si", "Si", "Si", "Si", "Si", "Gd", "Gd", "Gd", "Gd", "Gd", "Gd", "Si", "Si", "Si", "Si", "Si", "Si", "Si", "Si", "Si", "Si", "Gd", "Gd", "Gd", "Gd", "Gd", "Gd", "Si", "Si", "Si", "Si", "Si", "Si", "Si", "Si", "Si", "Si", "Gd", "Gd", "Gd", "Gd", "Gd", "Gd", "Si", "Si"], "cartesian_positions_angstrom": [[8.347, 3.397, -16.308], [8.352, 7.386, -16.302], [4.178, 7.21, -16.196], [4.174, 3.625, -16.119], [4.177, 1.451, -15.088], [8.353, 1.406, -15.026], [4.178, 9.293, -14.884], [8.354, 9.325, -14.823], [8.349, 5.377, -15.033], [6.25, 11.339, -14.183], [2.107, 11.34, -14.18], [6.272, 7.278, -14.222], [2.086, 7.272, -14.217], [6.304, 3.355, -14.085], [2.044, 3.363, -14.076], [4.187, 5.409, -11.975], [8.354, 9.052, -11.909], [4.187, 9.042, -11.909], [8.351, 0.392, -11.844], [4.179, 0.374, -11.829], [0.084, 5.225, -11.783], [6.258, 1.872, -11.708], [2.096, 1.868, -11.704], [6.287, 7.309, -11.402], [2.087, 7.326, -11.391], [4.184, 4.493, -9.507], [8.352, 10.423, -9.483], [4.185, 10.413, -9.482], [6.255, 2.998, -9.401], [2.118, 2.986, -9.394], [8.366, 4.43, -9.333], [6.275, 8.87, -9.244], [2.089, 8.885, -9.237], [4.178, 5.861, -7.352], [6.26, 1.476, -7.341], [2.102, 1.468, -7.336], [8.351, 11.829, -7.289], [8.354, 5.898, -7.293], [4.182, 11.817, -7.286], [2.101, 7.354, -7.263], [6.259, 7.352, -7.262], [2.087, 2.952, -5.218], [2.087, 8.855, -5.218], [6.262, 2.952, -5.218], [6.262, 8.855, -5.218], [0.0, 10.331, -5.218], [0.0, 4.428, -5.218], [4.174, 10.331, -5.218], [4.174, 4.428, -5.218], [4.174, 5.904, -3.131], [4.174, 0.0, -3.131], [0.0, 5.904, -3.131], [0.0, 0.0, -3.131], [2.087, 1.476, -3.131], [2.087, 7.38, -3.131], [6.262, 1.476, -3.131], [6.262, 7.38, -3.131], [6.262, 8.855, -1.044], [6.262, 2.952, -1.044], [2.087, 8.855, -1.044], [2.087, 2.952, -1.044], [4.174, 4.428, -1.044], [4.174, 10.331, -1.044], [0.0, 4.428, -1.044], [0.0, 10.331, -1.044], [0.0, 0.0, 1.044], [0.0, 5.904, 1.044], [4.174, 0.0, 1.044], [4.174, 5.904, 1.044], [6.262, 7.38, 1.044], [6.262, 1.476, 1.044], [2.087, 7.38, 1.044], [2.087, 1.476, 1.044], [2.087, 2.952, 3.131], [2.087, 8.855, 3.131], [6.262, 2.952, 3.131], [6.262, 8.855, 3.131], [0.0, 10.331, 3.131], [0.0, 4.428, 3.131], [4.174, 10.331, 3.131], [4.174, 4.428, 3.131], [4.174, 5.904, 5.218], [4.174, 0.0, 5.218], [0.0, 5.904, 5.218], [0.0, 0.0, 5.218], [2.087, 1.476, 5.218], [2.087, 7.38, 5.218], [6.262, 1.476, 5.218], [6.262, 7.38, 5.218], [2.08, 8.876, 7.259], [6.256, 8.876, 7.259], [2.074, 2.946, 7.305], [6.261, 2.946, 7.305], [4.169, 4.413, 7.311], [8.344, 10.339, 7.322], [4.169, 10.34, 7.324], [8.343, 4.43, 7.342], [2.073, 7.356, 9.31], [6.253, 7.357, 9.31], [4.162, 5.89, 9.391], [4.162, 0.044, 9.374], [8.338, 0.032, 9.377], [6.256, 1.488, 9.436], [2.072, 1.49, 9.437], [8.335, 5.881, 9.456], [6.242, 8.879, 11.287], [2.08, 8.874, 11.288], [4.16, 4.466, 11.485], [6.25, 3.009, 11.496], [2.065, 3.011, 11.498], [4.159, 10.415, 11.536], [8.336, 10.403, 11.542], [8.332, 4.49, 11.601], [6.24, 7.31, 13.445], [2.084, 7.302, 13.448], [2.062, 1.833, 13.781], [6.244, 1.833, 13.78], [4.153, 0.345, 13.847], [8.328, 0.33, 13.844], [4.182, 5.347, 13.93], [4.159, 9.03, 13.959], [8.337, 9.012, 13.968], [8.336, 5.391, 14.068], [2.13, 3.332, 16.141], [6.177, 3.333, 16.14], [6.229, 11.363, 16.168], [2.083, 11.363, 16.169], [6.217, 7.176, 16.277], [2.096, 7.178, 16.278], [4.157, 9.237, 16.859], [8.33, 9.229, 16.878], [8.329, 1.463, 17.1], [4.155, 1.546, 17.248], [4.154, 5.198, 17.366], [8.331, 3.617, 18.134], [8.33, 7.257, 18.301], [4.155, 11.243, 18.31], [8.33, 11.225, 18.328], [4.156, 7.33, 18.387], [6.257, 9.288, 19.347], [2.055, 9.286, 19.346], [6.274, 1.357, 19.421], [2.037, 1.357, 19.422], [6.264, 5.44, 19.478], [2.047, 5.441, 19.478], [8.331, 3.387, 20.488], [4.155, 3.415, 20.031], [8.33, 7.649, 20.705], [4.156, 7.703, 20.76], [8.333, 10.899, 20.72], [4.157, 10.94, 20.692], [8.331, 5.424, 21.685], [4.156, 5.37, 21.591], [8.331, 1.347, 21.661], [4.156, 1.436, 21.558], [6.212, 3.396, 22.638], [2.099, 3.396, 22.64], [6.225, 7.247, 22.785], [2.086, 7.248, 22.784], [6.218, 11.354, 22.765], [2.093, 11.354, 22.766], [8.331, 9.311, 23.434], [4.157, 9.296, 23.476], [8.331, 1.81, 24.034], [4.156, 1.67, 23.955], [8.332, 4.97, 24.057], [4.157, 5.132, 23.984], [8.33, 11.309, 24.838], [4.156, 11.261, 24.917], [8.329, 7.314, 24.83], [4.154, 7.367, 24.956], [6.276, 9.31, 25.982], [2.034, 9.31, 25.987], [6.217, 1.4, 26.11], [2.097, 1.401, 26.11], [6.224, 5.406, 26.127], [2.087, 5.406, 26.128], [8.331, 3.357, 27.008], [4.155, 3.367, 27.018]]}, "structure_relaxed_in_r2scan": {"lattice_angstrom": [[8.349, 0.0, 0.0], [0.0, 11.807, 0.0], [-0.009, 3.952, 43.612]], "species": ["Si", "Si", "Si", "Si", "Si", "Si", "Si", "Si", "Si", "Gd", "Gd", "Gd", "Gd", "Gd", "Gd", "In", "Gd", "Gd", "In", "In", "In", "P", "P", "P", "P", "P", "P", "P", "In", "In", "P", "In", "In", "In", "P", "P", "In", "In", "In", "P", "P", "In", "In", "In", "In", "P", "P", "P", "P", "In", "In", "In", "In", "P", "P", "P", "P", "In", "In", "In", "In", "P", "P", "P", "P", "In", "In", "In", "In", "P", "P", "P", "P", "In", "In", "In", "In", "P", "P", "P", "P", "In", "In", "In", "In", "P", "P", "P", "P", "In", "In", "In", "In", "P", "P", "P", "P", "P", "P", "In", "In", "In", "P", "P", "In", "In", "In", "P", "In", "In", "P", "P", "P", "P", "P", "P", "P", "In", "In", "In", "Gd", "Gd", "In", "Gd", "Gd", "Gd", "Gd", "Gd", "Gd", "Si", "Si", "Si", "Si", "Si", "Si", "Si", "Si", "Si", "Si", "Gd", "Gd", "Gd", "Gd", "Gd", "Gd", "Si", "Si", "Si", "Si", "Si", "Si", "Si", "Si", "Si", "Si", "Gd", "Gd", "Gd", "Gd", "Gd", "Gd", "Si", "Si", "Si", "Si", "Si", "Si", "Si", "Si", "Si", "Si", "Gd", "Gd", "Gd", "Gd", "Gd", "Gd", "Si", "Si"], "cartesian_positions_angstrom": [[8.335, 3.338, -16.337], [8.337, 7.356, -16.316], [4.162, 7.17, -16.205], [4.158, 3.494, -16.204], [4.163, 1.389, -15.104], [8.338, 1.354, -15.069], [4.165, 9.263, -14.976], [8.344, 9.307, -14.898], [8.326, 5.313, -15.099], [6.241, 11.302, -14.197], [2.092, 11.304, -14.192], [6.285, 7.24, -14.215], [2.045, 7.226, -14.209], [6.306, 3.328, -14.13], [2.007, 3.339, -14.119], [4.177, 5.444, -11.954], [8.349, 9.027, -11.899], [4.181, 9.042, -11.894], [8.339, 0.362, -11.827], [4.171, 0.36, -11.829], [0.115, 5.374, -11.864], [6.25, 1.865, -11.706], [2.086, 1.855, -11.703], [6.261, 7.333, -11.378], [2.105, 7.363, -11.358], [4.17, 4.474, -9.497], [8.344, 10.419, -9.461], [4.186, 10.435, -9.465], [6.26, 3.006, -9.428], [2.087, 2.991, -9.42], [8.353, 4.462, -9.399], [6.258, 8.884, -9.225], [2.098, 8.914, -9.218], [4.173, 5.858, -7.365], [6.261, 1.499, -7.338], [2.091, 1.489, -7.333], [8.347, 11.838, -7.295], [8.353, 5.887, -7.323], [4.18, 11.838, -7.291], [2.096, 7.35, -7.252], [6.255, 7.342, -7.247], [2.087, 2.952, -5.218], [2.087, 8.855, -5.218], [6.262, 2.952, -5.218], [6.262, 8.855, -5.218], [0.0, 10.331, -5.218], [0.0, 4.428, -5.218], [4.174, 10.331, -5.218], [4.174, 4.428, -5.218], [4.174, 5.904, -3.131], [4.174, 0.0, -3.131], [0.0, 5.904, -3.131], [0.0, 0.0, -3.131], [2.087, 1.476, -3.131], [2.087, 7.38, -3.131], [6.262, 1.476, -3.131], [6.262, 7.38, -3.131], [6.262, 8.855, -1.044], [6.262, 2.952, -1.044], [2.087, 8.855, -1.044], [2.087, 2.952, -1.044], [4.174, 4.428, -1.044], [4.174, 10.331, -1.044], [0.0, 4.428, -1.044], [0.0, 10.331, -1.044], [0.0, 0.0, 1.044], [0.0, 5.904, 1.044], [4.174, 0.0, 1.044], [4.174, 5.904, 1.044], [6.262, 7.38, 1.044], [6.262, 1.476, 1.044], [2.087, 7.38, 1.044], [2.087, 1.476, 1.044], [2.087, 2.952, 3.131], [2.087, 8.855, 3.131], [6.262, 2.952, 3.131], [6.262, 8.855, 3.131], [0.0, 10.331, 3.131], [0.0, 4.428, 3.131], [4.174, 10.331, 3.131], [4.174, 4.428, 3.131], [4.174, 5.904, 5.218], [4.174, 0.0, 5.218], [0.0, 5.904, 5.218], [0.0, 0.0, 5.218], [2.087, 1.476, 5.218], [2.087, 7.38, 5.218], [6.262, 1.476, 5.218], [6.262, 7.38, 5.218], [2.08, 8.88, 7.268], [6.258, 8.88, 7.268], [2.076, 2.957, 7.306], [6.261, 2.957, 7.306], [4.169, 4.425, 7.301], [8.344, 10.349, 7.311], [4.169, 10.348, 7.312], [8.343, 4.438, 7.327], [2.072, 7.357, 9.3], [6.256, 7.359, 9.302], [4.165, 5.896, 9.398], [4.163, 0.057, 9.372], [8.34, 0.049, 9.374], [6.255, 1.506, 9.42], [2.074, 1.509, 9.422], [8.337, 5.884, 9.458], [6.246, 8.909, 11.27], [2.075, 8.9, 11.272], [4.161, 4.479, 11.485], [6.25, 3.02, 11.496], [2.069, 3.024, 11.499], [4.158, 10.432, 11.508], [8.337, 10.422, 11.513], [8.333, 4.497, 11.587], [6.236, 7.358, 13.414], [2.085, 7.349, 13.418], [2.041, 1.855, 13.761], [6.267, 1.852, 13.76], [4.153, 0.394, 13.863], [8.33, 0.323, 13.815], [4.189, 5.407, 13.936], [4.158, 9.058, 13.924], [8.334, 9.011, 13.946], [8.33, 5.422, 14.068], [2.153, 3.342, 16.156], [6.15, 3.344, 16.153], [6.229, 11.331, 16.156], [2.079, 11.33, 16.157], [6.183, 7.182, 16.239], [2.125, 7.186, 16.24], [4.154, 9.245, 16.946], [8.328, 9.22, 16.972], [8.327, 1.442, 17.014], [4.153, 1.488, 17.21], [4.15, 5.225, 17.28], [8.326, 3.548, 18.157], [8.327, 7.157, 18.24], [4.153, 11.243, 18.316], [8.327, 11.253, 18.292], [4.152, 7.289, 18.388], [6.255, 9.259, 19.357], [2.05, 9.259, 19.357], [6.272, 1.356, 19.432], [2.032, 1.357, 19.432], [6.243, 5.4, 19.498], [2.06, 5.4, 19.499], [8.326, 3.376, 20.505], [4.152, 3.375, 20.284], [8.326, 7.52, 20.632], [4.152, 7.611, 20.757], [8.327, 11.028, 20.655], [4.153, 11.009, 20.676], [8.326, 5.397, 21.679], [4.151, 5.365, 21.658], [8.326, 1.356, 21.669], [4.152, 1.408, 21.639], [6.22, 3.376, 22.701], [2.085, 3.376, 22.7], [6.231, 7.228, 22.836], [2.071, 7.229, 22.836], [6.219, 11.338, 22.822], [2.084, 11.337, 22.821], [8.326, 9.28, 23.553], [4.151, 9.286, 23.635], [8.328, 1.604, 24.012], [4.152, 1.586, 24.02], [8.327, 5.148, 24.026], [4.152, 5.158, 24.04], [8.326, 11.234, 24.945], [4.151, 11.23, 25.039], [8.325, 7.331, 24.936], [4.151, 7.34, 25.035], [6.283, 9.285, 26.093], [2.018, 9.284, 26.098], [6.229, 1.348, 26.219], [2.079, 1.348, 26.221], [6.23, 5.417, 26.213], [2.075, 5.416, 26.215], [8.33, 3.332, 27.154], [4.154, 3.355, 27.127]]}}], "notes_on_the_results": {"notes": ["at electron barriers under 0.09 eV the Fermi level is inside r²SCAN's own conduction band, whose electrons may hold the barrier up", "a negative interface energy may mean that the two crystals gain by reacting, or may come from where a free chemical potential was put in its range. The barrier is that of the arrangements found, and another search could give a different one", "the search could add or remove atoms at the chemical potentials given, as if from a reservoir, and the interface energy includes what that gained; had the two crystals been their only source, with pure elements left over, the same cells would give 0.69 J/m², or less if those elements reacted in turn"]}, "run_times": ["structure search with the learned potential PET-MAD (179 atoms): 837 s on 16 vCPUs (AMD EPYC).", "r²SCAN relaxation in our DFT code (179 atoms): 2,169 s on 16 vCPUs (Intel Xeon).", "r²SCAN single point in our DFT code (179 atoms): 1,694 s on 16 vCPUs (Intel Xeon)."]}